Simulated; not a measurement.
{"property": "how strain changes a hop's barrier", "host": "bixbyite Sc2O3", "formula": "Sc2O3", "defect": "an interstitial N", "symbol": "N_i", "method": "Plane-wave PAW DFT, in a supercell of 160 sites with one k-point away from Γ, Gaussian smearing of 0.01 eV and no symmetry, at 0 K and without vibrations, dispersion or spin–orbit coupling. The starts are the lowest form and the highest saddle of the lowest path for long-range travel that a search with elastic bands had found in r²SCAN, without strain and with an older build. r²SCAN relaxed the atoms to 0.005 eV/Å without strain, and to 0.01 at each strain of the series. The saddle, to twice those forces, came from a minimum-mode search that tested its curvature and order once but not its ends, and was mostly followed by relaxations across that mode and our own Newton steps along it. HSE06 and PBEsol each moved the atoms again, without strain. Each method has its own lattice and elastic constants, and its cutoff's middle is 570 eV in r²SCAN, 510 eV in HSE06 and 510 eV in PBEsol. Each relaxed cell was searched for lower electronic states. A strained one starts from the unstrained structure and magnetic order, so another form may come lower under strain. Dipoles come from the stress less the perfect supercell's, averaged over the defect's own symmetry. Charged formation energies have Kumagai and Oba's correction, with r²SCAN's static permittivity and its slope in the strain. Their dipoles take the band edge's own slope, in place of the program's estimated offset. A barrier is a plain difference of energies.", "known_error": "This kind missed its check against measurements. The main methods missed five measured migration volumes, all small, by 93% of their mean size on average. Only one was in a host with a gap, germanium, where r²SCAN has the right sign but over twice the size. No saddle's anisotropy was checked. A migration volume can depend on the supercell's size, mostly in oxides and Ge. In r²SCAN a larger supercell changed 13 of 77 migration volumes by over 10% and 0.5 Å³, with a median of 19% among those. Ten of them were among the 32 in oxides, and two among the five in Ge.", "definitions": "Strain and stress are positive in tension. The conventional cell's a lies along x and its b in the plane of x and y, and tensors are listed as xx, yy, zz, yz, xz and xy. The elastic dipole is minus the formation energy's slope in the strain, with the atoms' chemical potentials fixed. The relaxation volume is that energy's slope in the pressure, where 1 Å³ is 6.24 meV/GPa. It's the crystal's change of volume at a fixed number of sites. An atom's listed neighbours are only its nearest, and may leave out bonds that are over about a tenth longer. A charged defect's values depend on where its electrons go, and have the Fermi level tied to the valence band's top unless they name the conduction band. Where a strain splits either edge, dipoles and slopes take its mean. The barrier is the saddle's energy over the lowest form's, which needn't lie beside it, and leaves out the defect's formation. The migration dipole is the saddle's less the mean over the lowest form's orientations, and a positive migration volume means that pressure raises the barrier. Under biaxial strain the crystal is a film on the named plane with a free face, and under uniaxial stress a bar along the named direction with free sides, both by linear elasticity. Slopes are for the printed orientation under each equivalent plane or direction. The series takes at each sign the one that lowers the energy most, as if the defect could turn, and does so for the form and the saddle separately, so it gives the easiest copy of this hop, which needn't be enough for long-range travel. The barrier's slopes hold only while a strain splits the lowest form's orientations by less than kT.", "notes": ["Another saddle on the path lay within 0.15 eV of this one, and could become the highest under strain.", "Another form lay within 0.15 eV of the lowest, and could fall below it under strain.", "This charge needn't be the stable one at a given Fermi level."], "host_crystal": {"space_group": "Ia-3", "a_b_c_Å": {"r²SCAN": [9.834, 9.834, 9.834], "HSE06": [9.825, 9.825, 9.825], "PBEsol": [9.788, 9.788, 9.788]}, "volume_per_atom_Å3": {"r²SCAN": 11.89, "HSE06": 11.85, "PBEsol": 11.72}, "bulk_modulus_GPa": {"r²SCAN": 182, "HSE06": 182, "PBEsol": 179}, "elastic_constants_in_r²SCAN_GPa": {"C11": 288, "C12": 129, "C44": 93}, "band_gap_eV": {"r²SCAN": 4.44, "HSE06": 5.71, "PBEsol": 3.86}, "gap_under_pressure_meV_per_GPa": {"r²SCAN": 8.3, "HSE06": 8.1, "PBEsol": 6.1}}, "lowest_form": {"charge": 3, "net_spin_μB": 0, "structure_in_r²SCAN": {"point_group_within_0.1_Å": "2", "in_words": "One N lies between the sites, with 2 O at 1.28 Å. The host's other largest moves are Sc by 0.41 Å, O by 0.37 Å and O by 0.37 Å.", "nearest_atoms_Å": ["N 0.00 0.00 0.00", "O -0.73 -0.73 0.76", "O 0.73 -0.73 -0.76", "Sc 0.00 -2.69 0.00"]}, "Bader_charges_and_volumes_in_r²SCAN": "N +0.44 e and 7.1 Å³; the perfect host's O -1.40 e and 14.1 Å³; the perfect host's Sc +2.10 e and 8.6 Å³", "elastic_dipole_eV": {"r²SCAN": [14.0, 15.7, 14.4, 0.0, 1.6, 0.0], "HSE06": [14.8, 16.6, 15.1, 0.0, 1.7, 0.0], "PBEsol": [13.8, 15.2, 14.1, 0.0, 1.3, 0.0]}, "relaxation_volume_Å3": {"r²SCAN": 12.9, "HSE06": 13.6, "PBEsol": 12.9}, "relaxation_volume_with_the_Fermi_level_at_the_conduction_band_Å3": {"r²SCAN": 16.9, "HSE06": 17.6, "PBEsol": 15.8}}, "saddle": {"charge": 3, "net_spin_μB": 0, "structure_in_r²SCAN": {"point_group_within_0.1_Å": "1", "in_words": "One N lies between the sites, with 2 O at 1.37 to 1.38 Å. One Sc has 3 O at 1.98 to 2.00 Å, 3 O at 2.22 to 2.25 Å and 1 N at 2.37 Å, and lies 0.74 Å from a site of Sc, which in the perfect crystal has 6 neighbours at a mean 2.12 Å. The host's other largest moves are O by 0.64 Å, O by 0.57 Å and O by 0.33 Å.", "nearest_atoms_Å": ["Sc 0.65 0.68 0.71", "N -0.65 -0.68 -0.71", "O -0.87 0.66 -0.90", "O 0.69 -0.91 -0.87", "O -0.91 -0.91 0.97", "O 1.75 -0.70 1.63", "O -0.73 1.70 1.69", "O 1.64 1.72 -0.69"]}, "Bader_charges_and_volumes_in_r²SCAN": "N +0.34 e and 6.8 Å³; Sc +2.06 e and 8.7 Å³", "elastic_dipole_eV": {"r²SCAN": [11.7, 12.0, 10.6, 3.8, 2.7, 1.6], "HSE06": [12.5, 13.1, 11.8, 4.3, 3.0, 1.1], "PBEsol": [11.5, 11.8, 10.3, 3.5, 2.5, 1.6]}, "relaxation_volume_Å3": {"r²SCAN": 10.1, "HSE06": 11.0, "PBEsol": 10.0}, "relaxation_volume_with_the_Fermi_level_at_the_conduction_band_Å3": {"r²SCAN": 14.0, "HSE06": 14.9, "PBEsol": 12.9}}, "hop": {"largest_moves_between_its_ends": "N by (-0.4, -0.9, 1.3) Å, O by (-0.5, -0.4, 0.6) Å and O by (-0.4, 0.7, 0.4) Å", "barrier_eV": {"r²SCAN": 0.58, "HSE06": 0.6, "PBEsol": 0.52}, "migration_dipole_eV": {"r²SCAN": [-3.0, -2.7, -4.1, 3.8, 2.7, 1.6], "HSE06": [-3.0, -2.5, -3.7, 4.3, 3.0, 1.1], "PBEsol": [-2.9, -2.6, -4.1, 3.5, 2.5, 1.6]}, "migration_volume_Å3": {"r²SCAN": -2.9, "HSE06": -2.7, "PBEsol": -2.9}, "slopes_of_the_barrier": {"meV_per_%_of_biaxial_strain": {"(0 0 1)": {"r²SCAN": 20, "HSE06": 22, "PBEsol": 17}, "(0 1 0)": {"r²SCAN": 47, "HSE06": 46, "PBEsol": 46}, "(1 0 0)": {"r²SCAN": 41, "HSE06": 36, "PBEsol": 40}}, "meV_per_%_of_strain_under_uniaxial_stress": {"[1 1 0]": {"r²SCAN": -12, "HSE06": -6, "PBEsol": -13}, "[1 -1 0]": {"r²SCAN": 27, "HSE06": 23, "PBEsol": 26}, "[1 0 -1]": {"r²SCAN": 51, "HSE06": 54, "PBEsol": 49}, "[1 0 1]": {"r²SCAN": -15, "HSE06": -19, "PBEsol": -14}, "[0 1 -1]": {"r²SCAN": 62, "HSE06": 67, "PBEsol": 59}, "[0 1 1]": {"r²SCAN": -31, "HSE06": -40, "PBEsol": -29}}}, "classical_rates_with_an_assumed_prefactor_of_1e13_per_s": {"at_400_°C": {"log10_of_hops_per_s": {"r²SCAN": 8.6, "HSE06": 8.5, "PBEsol": 9.1}, "factor_at_1_GPa_of_pressure": {"r²SCAN": 1.4, "HSE06": 1.3, "PBEsol": 1.4}, "range_of_the_methods_in_decades": 0.6}}}, "agreement_of_the_methods": "Each of the defect's volumes and slopes has 3 methods. Of the 14 that aren't close to zero, they agree on every sign, and their range is a median 13% of the largest size.", "series_in_r²SCAN": {"hydrostatic_pressure": {"volume_change_%": [-1.5, 0.0, 1.5], "pressure_GPa": [2.83, 0.0, -2.64], "lowest_form": {"mean_distance_from_N_to_its_2_nearest_O_Å": [1.285, 1.284, 1.282]}, "saddle": {"mean_distance_from_N_to_its_2_nearest_O_Å": [1.367, 1.371, 1.374]}, "barrier_eV": [0.531, 0.585, 0.629]}, "biaxial_strain_on_(0 0 1)_unless_another_is_named": {"strain_%": [-2.0, -1.0, 0.0, 1.0, 2.0], "stress_GPa": [-6.42, -3.11, 0.0, 2.92, 5.64], "volume_change_per_unit_strain": 1.1, "lowest_form": {"plane": ["(0 1 0)", "(0 1 0)", null, "(1 0 0)", "(1 0 0)"], "mean_distance_from_N_to_its_2_nearest_O_Å": [1.282, 1.283, 1.284, 1.282, 1.28]}, "saddle": {"plane": ["(0 1 0)", "(0 1 0)", null, "(0 0 1)", "(0 0 1)"], "mean_distance_from_N_to_its_2_nearest_O_Å": [1.367, 1.369, 1.371, 1.372, 1.371]}, "barrier_eV": [0.514, 0.553, 0.585, 0.616, 0.648]}, "uniaxial_stress_along_[1 1 0]_unless_another_is_named": {"strain_%": [-1.0, 0.0, 1.0], "stress_GPa": [-2.34, 0.0, 2.25], "volume_change_per_unit_strain": 0.42, "lowest_form": {"direction": ["[1 0 -1]", null, "[1 0 1]"], "mean_distance_from_N_to_its_2_nearest_O_Å": [1.283, 1.284, 1.283]}, "saddle": {"direction": ["[0 1 -1]", null, "[0 1 1]"], "mean_distance_from_N_to_its_2_nearest_O_Å": [1.372, 1.371, 1.373]}, "barrier_eV": [0.547, 0.585, 0.568]}}, "run_times": ["r²SCAN relaxation and search for lower states of the perfect supercell, in the DFT code (160 atoms): 311 s on 8 vCPUs (AMD EPYC).", "r²SCAN relaxation and search for lower states, in the DFT code (161 atoms): 613 s on 8 vCPUs (AMD EPYC 9755).", "r²SCAN relaxations and searches for lower states under strain of the perfect supercell, in the DFT code, 8 runs (160 atoms): 413 to 1,122 s each on 8 vCPUs (AMD EPYC).", "r²SCAN relaxations and searches for lower states under strain, in the DFT code (161 atoms): 5,272 s on 8 vCPUs (AMD EPYC 9755).", "r²SCAN saddle search and search for lower states, in the DFT code (161 atoms): 1,620 s on 8 vCPUs (AMD EPYC 9755).", "r²SCAN saddle searches and searches for lower states under strain, in the DFT code (161 atoms): 6,143 s on 8 vCPUs (AMD EPYC 9755).", "HSE06 relaxation and search for lower states of the perfect supercell, in the DFT code (160 atoms): 33 s on one H200.", "HSE06 relaxation and search for lower states, in the DFT code (161 atoms): 41 s on one H100.", "HSE06 saddle search and search for lower states, in the DFT code (161 atoms): 121 s on one H100.", "PBEsol relaxation and search for lower states of the perfect supercell, in the DFT code (160 atoms): 114 s on 8 vCPUs (AMD EPYC).", "PBEsol relaxation and search for lower states, in the DFT code (161 atoms): 176 s on 8 vCPUs (AMD EPYC 9755).", "PBEsol saddle search and search for lower states, in the DFT code (161 atoms): 223 s on 8 vCPUs (AMD EPYC 9755)."]}